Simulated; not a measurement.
{"formula": "MnSiO3", "space_group": "P-1", "property": "a calculation that gave no result", "of": {"calculation": "magnetocrystalline anisotropy", "settings": {"functional": "r2SCAN", "self-consistent": false}}, "method": {"name": "magnetocrystalline anisotropy, for the crystal as relaxed in r²SCAN+U (U = 1.7 eV on Mn)", "program": "dft"}, "notes": ["The remaining notes are on the crystal's structure and ground state.", "In our tests on oxides of divalent Mn or Ni, the gap in r²SCAN with a U was mostly too narrow, by up to 1.8 eV.", "r²SCAN+U can choose the wrong magnetic order, or give one to a crystal that really has none."], "caution": "The crystal's structure or ground state is in some doubt; see the notes after the results.", "structure": {"cell": {"a": 6.706, "b": 7.642, "c": 11.86, "alpha": 105.6, "beta": 92.3, "gamma": 94.4}, "sites": [["Mn", "2i", 0.0285, 0.1229, 0.1467], ["Mn", "2i", 0.1296, 0.316, 0.4455], ["Mn", "2i", 0.1851, 0.5089, 0.7292], ["Mn", "2i", 0.2004, 0.6986, 0.0278], ["Mn", "2i", 0.3464, 0.9657, 0.2925], ["Si", "2i", 0.1507, 0.076, 0.6538], ["Si", "2i", 0.2456, 0.2545, 0.9091], ["Si", "2i", 0.2989, 0.5486, 0.2662], ["Si", "2i", 0.3628, 0.7404, 0.5335], ["Si", "2i", 0.4967, 0.2237, 0.1226], ["O", "2i", 0.0426, 0.0441, 0.3187], ["O", "2i", 0.0587, 0.1544, 0.9587], ["O", "2i", 0.1063, 0.2515, 0.6107], ["O", "2i", 0.11, 0.4053, 0.2689], ["O", "2i", 0.1858, 0.4511, 0.9032], ["O", "2i", 0.1954, 0.5995, 0.5658], ["O", "2i", 0.2603, 0.6961, 0.1951], ["O", "2i", 0.2664, 0.7982, 0.8704], ["O", "2i", 0.2824, 0.9449, 0.5589], ["O", "2i", 0.2984, 0.1398, 0.7765], ["O", "2i", 0.339, 0.0696, 0.1435], ["O", "2i", 0.3897, 0.6762, 0.3932], ["O", "2i", 0.4196, 0.23, 0.3997], ["O", "2i", 0.4481, 0.2587, 0.9927], ["O", "2i", 0.484, 0.4265, 0.2161]], "relaxed_in": "r²SCAN+U (U = 1.7 eV on Mn)", "starting_structure": "a measured one from the Crystallography Open Database"}, "ground_state": {"method": "r²SCAN+U", "program": "dft", "energy_above_hull_meV_per_atom": 0, "magnetic_order": "ferrimagnetic", "kind_of_order_is_decided_in_this_method": false}, "notes_on_the_results": {"notes": ["The anisotropy is not settled, since the spins' response to spin–orbit coupling comes out unstable. An unstable response may be the method's fault, or the calculated collinear order may be no minimum.", "The remaining notes are on the crystal's structure and ground state.", "The magnetic order is undecided, since the lowest states are too close to rank with confidence.", "The gap depends on the order: in r²SCAN+U and on the same k-points, another state, with opposed spins and no net moment, has a gap that is 0.08 eV wider."]}, "run_times": {"this_calculation": ["r²SCAN single point with force-theorem magnetic anisotropy, stopped by an error, 3 runs (50 atoms, 18 k-points, spin-polarised): 2.7 to 5.3 min each on 16 vCPUs (AMD EPYC), summing to 12 min."]}}